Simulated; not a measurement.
{"formula": "RbAmGeS4", "space_group": "P2_1", "property": "effective masses", "method": {"name": "r²SCAN+rVV10 without spin–orbit coupling or phonons, as the bare bands' conductivity masses, averaged over each edge's carriers at 300 K", "program": "The DFT code and BoltzTraP2 26.3.1"}, "notes": ["A carrier's mass is the harmonic mean over directions.", "The distance to the next band is the least at one k-point, among the states within 0.1 eV of the edge.", "A density-of-states mass is that of one band with both spins which would hold as many carriers.", "The moments are held in their order, which a real crystal may have lost at 300 K. Another order, even of nearly the same energy, can halve or double a heavy mass.", "Values are capped at 50 mₑ. A heavier mass is only rough, and the interpolation's noise can make it far too light.", "In reality an actinide's 5f bands are much changed by spin–orbit coupling and by correlation, which are left out, so the figures for any edge that is made of them are only a rough guide.", "Coordinates of k are in the reciprocal axes of the conventional cell.", "The remaining notes are on the crystal's structure and ground state.", "Nearly all the compounds of Am from which the hull is built are copies of like elements' compounds, so a missing competing phase is likelier than usual.", "A partly filled 5f shell has several states in r²SCAN, and a calculation can end in one that is up to 0.1 eV per atom above the lowest, with another gap and another ranking of the magnetic orders. In our tests against measurement, r²SCAN bound trivalent americium too weakly, by about 0.8 eV for each Am atom, and tetravalent by 0.4. So it can make americium divalent where it really isn't.", "The ground state's moments on americium are the spins alone, without the orbital moments that spin–orbit coupling brings. In trivalent americium, the usual kind, the orbital moment cancels the spin, so americium may really have no moment.", "r²SCAN puts the filled 5f levels of americium too high and the empty ones too low, so the real gap may be much wider than r²SCAN's.", "The ground state's two gaps alone don't show whether spin–orbit coupling has inverted the bands.", "With spin–orbit coupling a gap in r²SCAN+rVV10 is usually too narrow, unless the bands are inverted, so it needn't be nearer the real one than the gap without.", "r²SCAN+rVV10 can choose the wrong magnetic order, or give one to a crystal that really has none."], "caution": "Some of these results are doubtful; see the notes after them.", "structure": {"cell": {"a": 6.572, "b": 6.738, "c": 8.867, "beta": 108.28}, "sites": [["Rb", "2a", 0.2368, 0, 0.4371], ["Am", "2a", 0.2645, 0.0313, 0.9452], ["Ge", "2a", 0.286, 0.4855, 0.1763], ["S", "2a", 0.0709, 0.4269, 0.9324], ["S", "2a", 0.091, 0.4841, 0.3359], ["S", "2a", 0.4682, 0.7487, 0.7818], ["S", "2a", 0.4816, 0.7579, 0.2001]], "relaxed_in": "r²SCAN+rVV10", "starting_structure": "a guess, made by putting other elements into another crystal's structure, with its cell estimated from like compounds, by learned potentials and a fit to DFT's volumes"}, "values": {"electron_mass_mₑ": 13, "electron_masses_by_direction_mₑ": {"at 10° from [101]": 10, "along b": 12, "at 7° from [10−1]": 17}, "electron_density_of_states_mass_mₑ": 7.1, "effective_density_of_conduction_states_at_300_K_per_cm3": 4.8e+20, "conduction_bottom_at": "zone-boundary point k = (0, 0, 0.5)", "distance_to_the_next_conduction_band_of_its_spin_eV": 0.0, "distance_to_the_conduction_bottom_of_the_other_spin_eV": 2.1, "hole_mass_mₑ": 5.3, "hole_masses_by_direction_mₑ": {"along b": 1.9, "along a": 26, "normal to the ab plane": "over 50"}, "hole_density_of_states_mass_mₑ": 6.0, "effective_density_of_valence_states_at_300_K_per_cm3": 3.6e+20, "valence_top_at": "zone-boundary point k = (0.5, 0, 0)", "distance_to_the_next_valence_band_of_its_spin_eV": 0.02, "distance_to_the_valence_top_of_the_other_spin_eV": 0.6}, "ground_state": {"method": "r²SCAN+rVV10", "program": "dft", "energy_above_hull_meV_per_atom": 0, "magnetic_order": "ferromagnetic", "kind_of_order_is_decided_in_this_method": false}, "notes_on_the_results": {"notes": ["Holes, whose edge lies at the zone-boundary point k = (0.5, 0, 0): 1.90 mₑ along b, 25.8 along a and 500 normal to the ab plane, with a harmonic mean of 5.28. Their density-of-states mass, that of one band with both spins which would hold as many carriers as all their valleys do, is 5.96 mₑ. At the edge's own wavevector, the next band of its spin lies 0.21 eV lower. Among the states within 0.1 eV of the edge, that vertical distance falls to about 0.02 eV. The other spin's edge lies about 0.60 eV lower.", "HSE06 puts the valence top at Γ, so the holes' masses may differ from these.", "The gap of these bands, 0.40 eV, is well under HSE06's, 2.03, so their edges may be other states than the real ones, or have other shapes.", "The remaining notes are on the crystal's structure and ground state.", "The magnetic order is undecided, since the lowest states are too close to rank with confidence."], "on_the_method": {"known_error": "We have no test on magnets or on bands as narrow as its electrons' and holes', whose masses depend strongly on the functional, and whose real carriers often hop as small polarons."}}, "run_times": {"this_property": ["r²SCAN+rVV10 single point with band energies, 6 runs (14 atoms, 120 k-points, spin-polarised): from 36 s (bands at 1 k-point) to 3.7 min (bands at 320 k-points) on 16 vCPUs, summing to 16 min.", "BoltzTraP2, band interpolation and Boltzmann transport (14 atoms, 8 bands, 554 irreducible k-points): 4 s on 4 vCPUs (AMD EPYC).", "Together these used 4.2 vCPU-hours."]}}